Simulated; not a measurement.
{"formula": "ZrCl", "space_group": "P-3m1", "property": "Bader charges", "method": {"name": "r²SCAN+rVV10, with Bader's analysis of the density", "program": "our DFT code", "known_error": "In our tests on over 100 crystals, our DFT code's and VASP's mean charges of an element differed by 0.01 e in the median, and by about 0.3 e at most, in perchlorates, where our DFT code's match a calculation with all the electrons."}, "notes": ["A Bader charge is not an oxidation state: in a salt it's usually smaller, and in an alloy it also counts how the atoms share the space.", "Our own script averages the atoms' charges, and gives any maximum of the density on a bond between two like atoms of a non-metal or metalloid to those atoms.", "Electrons between the atoms, as in an electride, count as an atom's unless the density has a maximum there.", "The remaining notes are on the crystal's structure and ground state.", "Without a U, r²SCAN+rVV10 can turn an insulating oxide or halide with moments into a metal.", "r²SCAN+rVV10 can give a metal moments that are too large, or that the real one lacks, and can choose the wrong order."], "caution": "The crystal's structure or ground state is in some doubt; see the notes after the results.", "structure": {"cell": {"a": 3.334, "c": 9.194}, "sites": [["Zr", "2d", "1/3", "2/3", 0.1363], ["Cl", "2d", "1/3", "2/3", 0.6683]], "relaxed_in": "r²SCAN+rVV10", "starting_structure": "a calculated one from the Materials Project"}, "values": {"mean_charges_e": {"Zr": 0.73, "Cl": -0.73}, "mean_basin_volumes_Å3": {"Zr": 19.7, "Cl": 24.6}}, "ground_state": {"method": "r²SCAN+rVV10", "program": "our DFT code", "energy_above_hull_meV_per_atom": 74, "magnetic_order": "ferromagnetic", "kind_of_order_is_decided_in_this_method": false}, "notes_on_the_results": {"notes": ["The remaining notes are on the crystal's structure and ground state.", "The crystal lies 74 meV per atom above another structure of this formula, one from the Materials Project in space group R-3m.", "The magnetic order is undecided, since the lowest states are too close to rank with confidence."]}, "run_times": {"this_property": ["Our DFT code, r²SCAN+rVV10 single point with Bader charges (4 atoms, 3,087 k-points, spin-polarised): 36 s on 16 vCPUs (AMD EPYC)."]}}